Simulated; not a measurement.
{"formula": "LiCoF4", "space_group": "P2_1/c", "property": "Bader charges", "method": {"name": "r²SCAN+U (U = 2.3 eV on Co), with Bader's analysis of the density", "program": "our DFT code", "known_error": "In our tests on over 100 crystals, our DFT code's and VASP's mean charges of an element differed by 0.01 e in the median, and by about 0.3 e at most, in perchlorates, where our DFT code's match a calculation with all the electrons."}, "notes": ["A Bader charge is not an oxidation state: in a salt it's usually smaller, and in an alloy it also counts how the atoms share the space.", "Our own script averages the atoms' charges, and gives any maximum of the density on a bond between two like atoms of a non-metal or metalloid to those atoms.", "The remaining notes are on the crystal's structure and ground state.", "In our tests on five chlorides and bromides, the gap in r²SCAN with a U was up to 1.5 eV too narrow. We have tested no fluoride, whose gap may be several eV too narrow.", "r²SCAN+U can choose the wrong magnetic order, or give one to a crystal that really has none."], "values": {"mean_charges_e": {"Li": 0.92, "Co": 2.01, "F": -0.73}, "mean_basin_volumes_Å3": {"Li": 3.0, "Co": 7.2, "F": 13.4}}, "structure": {"cell": {"a": 5.431, "b": 4.653, "c": 5.567, "beta": 114.67}, "sites": [["Li", "2a", 0, 0, 0], ["Co", "2d", 0.5, 0, 0.5], ["F", "4e", 0.1739, 0.1853, 0.3678], ["F", "4e", 0.3541, 0.7078, 0.6607]], "relaxed_in": "r²SCAN+U (U = 2.3 eV on Co)", "starting_structure": "a measured one from the Crystallography Open Database"}, "ground_state": {"method": "r²SCAN+U", "program": "our DFT code", "energy_above_hull_meV_per_atom": 0, "magnetic_order": "antiferromagnetic"}, "run_times": {"this_property": ["Our DFT code, r²SCAN+U single point with Bader charges (24 atoms, 150 k-points, spin-polarised): 45 s on 16 vCPUs (AMD EPYC)."]}}